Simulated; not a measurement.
{"formula": "Ta6Mo5Fe", "space_group": "Immm", "property": "altermagnetism and spin splitting", "method": {"name": "r²SCAN", "program": "dft", "known_error": "Its classing of a given order agreed with a second analysis for all 137 antiferromagnets in our tests, so it is as sure as the calculated order and structure."}, "notes": ["In the calculated order, spins are opposed in all of the Fe–Fe pairs at 4.51 Å and in none at 6.39 Å. The real crystal's pattern can be another.", "The values leave out spin–orbit coupling.", "The remaining notes are on the crystal's structure and ground state.", "r²SCAN puts the magnetic metals Cr, Fe and Co too low in energy beside many of their compounds, so one that has been made can seem unstable, most of all where that element is among its competing phases.", "r²SCAN can give a metal moments that are too large, or that the real one lacks, and can choose the wrong order."], "caution": "The crystal's structure or ground state is in some doubt; see the notes after the results.", "values": {"is_altermagnet": false, "largest_spin_moment_within_a_sphere_μB": 1.64}, "structure": {"cell": {"a": 4.514, "b": 6.388, "c": 13.555}, "sites": [["Ta", "4g", 0, 0.2522, 0], ["Ta", "8l", 0, 0.2489, 0.3347], ["Mo", "2b", 0, 0.5, 0.5], ["Mo", "4i", 0, 0, 0.1666], ["Mo", "4j", 0.5, 0, 0.3352], ["Fe", "2c", 0.5, 0.5, 0]], "relaxed_in": "r²SCAN", "starting_structure": "a calculated one from the Alexandria database"}, "ground_state": {"method": "r²SCAN", "program": "dft", "energy_above_hull_meV_per_atom": 25, "magnetic_order": "antiferromagnetic", "kind_of_order_is_decided_in_this_method": false}, "notes_on_the_results": {"notes": ["It isn't an altermagnet, since a translation takes one spin's atoms to the other's, which makes the two spins' bands the same at every k-point. None of the orders that were searched is one.", "The remaining notes are on the crystal's structure and ground state.", "The magnetic order is undecided, since the lowest states are too close to rank with confidence.", "A non-collinear magnetic order, of which none was calculated, is likely to be lower."]}}